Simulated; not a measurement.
{"formula": "WMo5Al2", "space_group": "P-4m2", "property": "surface energy and work function", "of": {"face": "(1 0 1)", "terminations": ["2 Al, with WMo at 0.87 Å beneath it as cut", "2 Mo, with 2 Mo at 0.87 Å and WMo at 1.75 Å beneath it as cut"]}, "method": {"name": "r²SCAN on a slab", "program": "dft", "known_error": "In our r²SCAN tests, work functions were 0.2 eV too low on average and up to 0.7 (37 faces of 16 crystals), and five elements' mean surface energies within 21% of measurement; compounds' are untested."}, "notes": ["The surface stress is rough: in our test on one face of a metal, it went from 0.8 to 1.9 N/m with the mesh and the thickness.", "The cut breaks 31.8 Mo–Al (2.76 to 2.78 Å), 20.2 Mo–Mo (2.47 to 3.05 Å), 8.7 W–Mo (2.49 to 3.02 Å) and 2.9 W–Al (2.77 Å) bonds per nm², for the two new faces together.", "The slab's two sides differ, so its energy and stress are their means, and any pair of numbers is in the order of the terminations.", "The slab is bare and stoichiometric. A learned potential (PET-OMat) chose its cut and starting positions, from which r²SCAN relaxed it, with its middle held. A reconstruction may have been missed, and no other thickness was tried.", "The values leave out spin–orbit coupling."], "values": {"mean_surface_energy_J_per_m2": 3.06, "work_function_eV": [4.28, 3.82], "mean_tensile_surface_stress_averaged_over_directions_N_per_m": 3.7, "outer_atoms_move_out_from_slab_middle_A": [{"Al": -0.11}, {"Mo": -0.12}]}, "structure": {"cell": {"a": 4.939, "c": 4.973}, "sites": [["W", "1a", 0, 0, 0], ["Mo", "1d", 0, 0, 0.5], ["Mo", "4k", 0.2497, 0.5, 0.2484], ["Al", "2g", 0, 0.5, 0.7483]], "relaxed_in": "r²SCAN", "starting_structure": "a calculated one from the Open Quantum Materials Database", "slab": {"atoms": 24, "thickness_A": 10.5, "surface_cell": {"a": 4.94, "b": 7.01, "gamma": 90.0}}}, "ground_state": {"method": "r²SCAN", "program": "dft", "energy_above_hull_meV_per_atom": 5, "magnetic_order": "none"}, "notes_on_the_results": {"notes": ["Another cut of this face gives 3.06 J/m², as the mean of its two sides."]}, "run_times": {"this_property": ["The learned potential PET-OMat, first guess at the structure, which DFT may not use (8 atoms): 12 s on 4 vCPUs (AMD EPYC).", "The learned potential PET-OMat, screening and relaxations of candidate slabs, 3 runs (at most 112 atoms): from 52 s (1 face) to 3.1 min (12 faces) on 16 vCPUs (AMD EPYC), summing to 4.8 min.", "r²SCAN relaxation in a fixed cell, 6 runs (cell with vacuum): from 32 s (24 atoms, 64 k-points, 5 steps) to 5.6 min (48 atoms, 36 k-points, 10 steps) on 16 vCPUs, summing to 10 min.", "r²SCAN single point, 8 runs: from 31 s (24 atoms, 88 k-points, cell with vacuum) to 2.9 min (48 atoms, 64 k-points, cell with vacuum) on 16 vCPUs, summing to 9.1 min.", "r²SCAN single point, 3 runs (8 atoms): from 20 s (1,694 k-points) to 40 s (1,672 k-points) on 4 vCPUs (AMD EPYC), summing to 86 s.", "Together these used 6.5 vCPU-hours.", "These runs were for 6 cuts of its faces together."]}}